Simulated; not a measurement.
{"formula": "PdSi", "space_group": "Pnma", "property": "phonon spectrum", "method": {"name": "harmonic phonons by finite displacements in r²SCAN", "program": "The DFT code for the forces and phonopy 4.13 for the interpolation, with our own scripts for the force constants and sums", "known_error": "In our tests on crystals that r²SCAN makes metals without moments, the entropy at 298 K was typically 2% from the measured one and at worst 13% too low (13 crystals), the highest optical frequency at Γ, without any longitudinal shift, typically 4% and at worst 14% (14), and the zone's boundary wasn't tested."}, "notes": ["The force constants are from frozen waves at 8 distinct wavevectors, on a superlattice that is at least 6 Å across.", "The electrons are smeared by 0.15 eV, which weakens any anomaly that comes from the Fermi surface.", "On a superlattice under 10 Å across the displacements may be off by 5% or more, since it has few of the long waves on which they rest.", "The sums over the modes are given whether or not the crystal survives to each temperature, and leave out anharmonicity, thermal expansion and the electrons' part.", "The k-points can move a metal's low modes far: in our tests a denser mesh raised one by half in one metal, and made a large imaginary one real in another.", "An instability that the Fermi surface causes between the calculated wavevectors could be missed, as could a weak one to a uniform strain.", "The Debye temperature is that of a Debye spectrum with the same mean frequency, and can lie far from the usual one, which rests on the sound waves.", "The dispersion's lines are in the reciprocal axes of the conventional cell, and run from Γ up to the wave that doubles the primitive cell. A point with * is interpolated, which is least sure for the lowest branches, and can make a real mode imaginary. On a superlattice under 10 Å across, a low mode with * can be off by half or more, as one was in our test of HfVGe.", "Wavevectors q are in the reciprocal axes of the conventional cell."], "values": {"has_imaginary_modes": false, "highest_frequency_cm-1": 383, "optical_frequencies_at_gamma_cm-1": [88, 116, 116, 117, 120, 165, 177, 182, 186, 232, 244, 254, 256, 263, 264, 272, 286, 318, 333, 371, 378], "frequencies_at_zone_boundary_cm-1": {"q = (0, 0, 1/2)": [69, 69, 85, 85, 109, 109, 131, 131, 148, 148, 181, 181, 245, 245, 257, 257, 268, 268, 271, 271, 333, 333, 371, 371], "q = (1/2, 0, 0)": [75, 75, 89, 89, 119, 119, 128, 128, 147, 147, 177, 177, 247, 247, 253, 253, 270, 270, 272, 272, 326, 326, 363, 363], "q = (1/2, 0, 1/2)": [86, 86, 103, 103, 110, 110, 121, 121, 149, 149, 160, 160, 250, 250, 256, 256, 265, 265, 272, 272, 336, 336, 370, 370], "q = (0, 1/2, 1/2)": [91, 91, 96, 96, 109, 109, 143, 143, 156, 156, 185, 185, 232, 232, 246, 246, 295, 295, 315, 315, 328, 328, 363, 363], "q = (0, 1/2, 0)": [94, 94, 104, 104, 122, 122, 137, 137, 139, 139, 179, 179, 237, 237, 245, 245, 298, 298, 321, 321, 322, 322, 350, 350], "q = (1/2, 1/2, 1/2)": [98, 98, 98, 98, 134, 134, 134, 134, 146, 146, 146, 146, 230, 230, 230, 230, 311, 311, 311, 311, 338, 338, 338, 338], "q = (1/2, 1/2, 0)": [104, 104, 104, 104, 130, 130, 130, 130, 143, 143, 143, 143, 229, 229, 229, 229, 312, 312, 312, 312, 334, 334, 334, 334]}, "dispersion_cm-1": {"(ζ, 0, 0)": {"ζ = 0": [0, 0, 0, 88, 116, 116, 117, 120, 165, 177, 182, 186, 232, 244, 254, 256, 263, 264, 272, 286, 318, 333, 371, 378], "ζ = 1/8*": [24, 26, 42, 87, 113, 116, 116, 122, 165, 169, 183, 186, 232, 246, 254, 255, 263, 264, 272, 285, 318, 333, 370, 376], "ζ = 1/4*": [46, 50, 81, 86, 108, 118, 118, 124, 156, 167, 176, 188, 234, 251, 253, 254, 260, 266, 273, 282, 318, 334, 368, 369], "ζ = 3/8*": [63, 72, 82, 100, 111, 119, 119, 130, 142, 164, 171, 184, 240, 253, 253, 254, 261, 269, 273, 277, 321, 332, 363, 365], "ζ = 1/2": [75, 75, 89, 89, 119, 119, 128, 128, 147, 147, 177, 177, 247, 247, 253, 253, 270, 270, 272, 272, 326, 326, 363, 363]}, "(0, ζ, 0)": {"ζ = 0": [0, 0, 0, 88, 116, 116, 117, 120, 165, 177, 182, 186, 232, 244, 254, 256, 263, 264, 272, 286, 318, 333, 371, 378], "ζ = 1/8*": [37, 40, 59, 89, 109, 114, 117, 130, 161, 173, 183, 184, 228, 243, 247, 259, 274, 277, 278, 286, 319, 330, 367, 371], "ζ = 1/4*": [69, 77, 91, 98, 108, 109, 121, 137, 153, 165, 181, 185, 225, 238, 242, 266, 287, 288, 300, 302, 324, 324, 352, 359], "ζ = 3/8*": [92, 92, 100, 107, 111, 114, 126, 138, 144, 155, 178, 183, 231, 235, 240, 260, 293, 296, 317, 319, 320, 333, 338, 353], "ζ = 1/2": [94, 94, 104, 104, 122, 122, 137, 137, 139, 139, 179, 179, 237, 237, 245, 245, 298, 298, 321, 321, 322, 322, 350, 350]}, "(0, 0, ζ)": {"ζ = 0": [0, 0, 0, 88, 116, 116, 117, 120, 165, 177, 182, 186, 232, 244, 254, 256, 263, 264, 272, 286, 318, 333, 371, 378], "ζ = 1/8*": [20, 24, 39, 87, 115, 115, 115, 122, 162, 176, 181, 185, 234, 244, 255, 256, 263, 264, 272, 285, 318, 337, 364, 382], "ζ = 1/4*": [38, 47, 75, 85, 110, 112, 113, 127, 157, 169, 181, 183, 239, 245, 256, 256, 264, 265, 271, 282, 321, 347, 353, 383], "ζ = 3/8*": [55, 68, 80, 97, 109, 111, 111, 132, 151, 158, 180, 182, 243, 245, 257, 257, 266, 267, 269, 276, 326, 343, 359, 380], "ζ = 1/2": [69, 69, 85, 85, 109, 109, 131, 131, 148, 148, 181, 181, 245, 245, 257, 257, 268, 268, 271, 271, 333, 333, 371, 371]}}, "density_of_states": {"bin_width_cm-1": 20, "percent_of_modes": [0, 0, 1, 2, 10, 11, 8, 10, 6, 2, 0, 8, 8, 5, 6, 6, 8, 5, 3, 0]}, "mean_frequency_cm-1": 208, "mean_frequency_by_element_cm-1": {"Pd": 139, "Si": 277}, "debye_temperature_of_the_mean_frequency_K": 399, "widest_gap_cm-1": 35, "branch_groups": [{"branches": 12, "range_cm-1": [0, 188], "kinetic_energy_percent": {"Pd": 91}}, {"branches": 12, "range_cm-1": [223, 383], "kinetic_energy_percent": {"Si": 91}}], "zero_point_energy_meV_per_atom": 38.7, "vibrational_free_energy_meV_per_atom": {"50 K": 38, "100 K": 36, "200 K": 21, "298 K": -5, "600 K": -123, "1000 K": -340}, "vibrational_entropy_J_per_K_mol_atoms": {"50 K": 2.2, "100 K": 8.4, "200 K": 20.2, "298 K": 28.8, "600 K": 45.4, "1000 K": 57.9}, "isochoric_heat_capacity_J_per_K_mol_atoms": {"50 K": 5.3, "100 K": 13.1, "200 K": 20.4, "298 K": 22.7, "600 K": 24.3, "1000 K": 24.7}, "isochoric_specific_heat_at_298_K_J_per_g_K": 0.337, "mean_on_site_force_constant_N_per_m": {"Pd": 142, "Si": 134}, "rms_displacement_along_one_axis_at_298_K_Å": {"Pd": 0.073, "Si": 0.075}, "rms_displacement_along_one_axis_at_0_K_Å": {"Pd": 0.036, "Si": 0.049}, "rms_displacement_by_axis_at_298_K_Å": {"Pd": {"a": 0.068, "b": 0.082, "c": 0.069}, "Si": {"a": 0.075, "b": 0.077, "c": 0.074}}}, "structure": {"cell": {"a": 5.582, "b": 3.45, "c": 6.132}, "sites": [["Pd", "4c", 0.0029, 0.25, 0.1912], ["Si", "4c", 0.1761, 0.25, 0.5723]], "relaxed_in": "r²SCAN", "starting_structure": "a measured one from the Crystallography Open Database"}, "ground_state": {"method": "r²SCAN", "program": "dft", "energy_above_hull_meV_per_atom": 2, "magnetic_order": "none"}, "notes_on_the_results": {"notes": ["The zone's boundary is listed only where a wave doubles the cell. The softest mode there has 87% of its kinetic energy on Pd and 13% on Si, and moves the atoms mostly along b. Pd moves furthest."]}, "run_times": {"this_property": ["r²SCAN single point (8 atoms, 720 k-points): 15 s on 4 vCPUs (AMD EPYC).", "r²SCAN single point, 32 runs: from 18 s (8 atoms, 720 k-points) to 57 s (16 atoms, 360 k-points) on 16 vCPUs, summing to 19 min.", "phonopy, phonon spectrum and thermal properties from given force constants (8 atoms): 1 s on 4 vCPUs (Intel Xeon).", "phonopy, phonon density of states from given force constants (8 atoms): 1 s on 4 vCPUs (Intel Xeon).", "phonopy, phonon dispersion from given force constants (8 atoms): 1 s on 4 vCPUs (Intel Xeon).", "Together these used 5.1 vCPU-hours."]}}